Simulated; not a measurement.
{"formula": "CuSCN", "space_group": "R3m", "property": "point defect", "of": {"defect": "S vacancy"}, "method": {"name": "DD-RSH-CAM supercell at one k-point, with the atoms held where r²SCAN left them after a search in PBEsol, and corrected for its size", "program": "VASP 6.6.1, with our DFT code for the band gap and the permittivities, and pydefect 0.10.1 for the correction", "known_error": "Seven anion vacancies' levels were 0.2 eV from measured ones on average."}, "notes": ["Charges from +2 to 0 were calculated, in a supercell of 48 atoms whose images lie 9.6 Å apart. There, at one mean-value k-point, away from Γ, VASP relaxed four defect structures with PBEsol, and then, with r²SCAN, the best at each charge that the defect held. A relaxation stops, often at its first step in the second functional, once it is predicted to gain under 4 meV more in the first or 8 meV in the second, and that gain is counted. One that runs out of steps may have up to 50 meV left. The size correction (after Kumagai and Oba) uses a static permittivity of 4.8 to 6.4 by axis.", "Only the nearest neighbours are listed, so longer bonds may be left out.", "The remaining notes are on the crystal's structure and ground state.", "r²SCAN puts Cu's and Ag's filled d levels too high, so such a compound's gap is typically 0.6 to 1.1 eV too narrow, and can close."], "caution": "Some of these results are doubtful; see the notes after them.", "structure": {"cell": {"a": 3.788, "c": 16.377}, "sites": [["Cu", "3a", 0, 0, 0], ["C", "3a", 0, 0, 0.1862], ["N", "3a", 0, 0, 0.115], ["S", "3a", 0, 0, 0.2876]], "relaxed_in": "r²SCAN", "starting_structure": "a calculated one from the Materials Project"}, "values": {"host_band_gap_eV": 4.69, "stable_charges": null, "transition_levels": null}, "ground_state": {"method": "r²SCAN", "program": "our DFT code", "energy_above_hull_meV_per_atom": 286, "magnetic_order": "none"}, "notes_on_the_results": {"notes": ["VASP then ran DD-RSH-CAM on one of the defect's structures and on the perfect cell, with the atoms held. Those are the states that were stable in r²SCAN or might become so, and the hybrid hasn't tested any other charge. The valence-band top is the perfect cell's highest level, moved by r²SCAN's step from its k-point to the true top, and the gap of 4.7 eV is DD-RSH-CAM's by our DFT code. DD-RSH-CAM's share of exact exchange falls from 100% at short range to 22% at long range, which is the inverse of the crystal's electronic permittivity, and is half way between at 0.4 Å. In our tests DD-RSH-CAM gives Cu₂O its measured gap, but makes those of CuCl, CuBr and CuI 0.5 to 0.8 eV too wide.", "The study in r²SCAN has these doubts. A separate search, for the crystal's doping limits, found this defect lower, with a formation energy at the valence-band top of 3.21 eV at a charge of −1 and 5.64 eV at −2. So which charges are stable isn't settled, nor is any level or energy that this undercuts. The hybrid ran only on its structures, so a level beside a charge of −1 and −2 isn't settled here either.", "The defect seems to be neutral at every Fermi level, with no level found in the gap. No positive state was found to be stable in the gap. No negative state was found to be stable in the gap.", "Counting from the valence-band top, the study from r²SCAN's energies, in HSE06's gap of 3.4 eV, has no level in the gap.", "At a charge of 0, one Cu atom nearby moves 1.0 Å towards the site, and then has 1 C at 1.87 Å and 1 N at 1.89 Å, while 2 other Cu atoms move 0.5 to 0.7 Å away from the site.", "At a charge of 0, DD-RSH-CAM leaves a force of 1.1 eV/Å, net of any in the perfect cell, on an atom, so that state might gain up to some tenths of an eV by relaxing.", "No run was made at a negative charge, since the search stops where PBEsol shows no level of the defect's own for more electrons, so such a state isn't ruled out."]}, "run_times": {"this_property": ["Our DFT code, r²SCAN DFPT permittivity and Born charges with their ground state (4 atoms, 196 k-points, further k-points of its own for the field's response): 30 s on 4 vCPUs (Intel Xeon Platinum 8375C).", "Our DFT code, RPA@r²SCAN dielectric matrix at one q-point with its ground state (4 atoms, 2×2×2 k-mesh, 609 empty bands, 150 eV screening cutoff): 11 s on 4 vCPUs (Intel Xeon).", "Our DFT code, DD-RSH-CAM single point (4 atoms, 196 k-points): 23 s on 16 vCPUs (Intel Xeon).", "Our DFT code, DD-RSH-CAM's screened stand-in single point with band energies (4 atoms, 196 k-points, bands at 1 k-point): 14 s on 16 vCPUs (AMD EPYC).", "Our DFT code, r²SCAN single point (4 atoms, 196 k-points): 5 s on 4 vCPUs (Intel Xeon Platinum 8259CL).", "Our DFT code, HSE06 single point with band energies (4 atoms, 196 k-points, bands at 1 k-point): 9 s on 16 vCPUs (AMD EPYC).", "Our DFT code, r²SCAN single point with band energies (4 atoms, 320 k-points, bands at 4 k-points): 3 s on 4 vCPUs (Intel Xeon 6975P-C).", "Our DFT code, r²SCAN DFPT Γ-point phonons, permittivity and Born charges with their ground state (4 atoms, 196 k-points, further k-points of its own for the field's response): 38 s on 4 vCPUs (Intel Xeon Platinum 8259CL).", "pydefect, finite-size charge corrections, 3 runs: 2 to 3 s each on 4 vCPUs, summing to 8 s.", "Its runs, timed or not, include those on the perfect crystal, and the semilocal search for the defect's structures."]}}